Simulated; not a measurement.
{"formula": "ScZr2Ru", "space_group": "Imm2", "property": "relaxed structure and formation energy", "method": {"name": "r²SCAN", "program": "dft", "known_error": "On alloys and other crystals with few anions or none in our tests, it missed measured formation enthalpies by 0.05 eV per atom and volumes by 1.5% on average. Its competing phases and elements may have used any of our builds. Put on one zero, their energies agreed within 0.13 meV per atom in nine of ten, but about one magnetic run in fifty ended in another state."}, "notes": ["A learned potential took the relaxation's first steps, and DFT finished it. No distortion of lower symmetry was looked for, except any that an order of spins or orbitals brings, so the crystal may be unstable against one.", "The hull is built from a list of measured and predicted phases of these elements, in the same method. Most of those were relaxed by a learned potential and then loosely by DFT, which in a few left the potential's cell as it was.", "In our tests the cohesive energies of 22 transition metals missed by 0.4 eV per atom on average, and a compound carries its elements' errors in proportion.", "The states at the Fermi level are averaged over about 0.1 eV.", "A label such as Zr1 counts that element's sites, in the structure's order.", "The formation energy is relative to hcp Sc (ferromagnetic in r²SCAN, unlike the real metal; the moments lower that metal by about 40 meV per Sc atom), ω-Zr (lower in r²SCAN than its usual form) and hcp Ru.", "Our list of phases has no other structure of this formula, so none was compared."], "structure": {"cell": {"a": 3.324, "b": 4.861, "c": 9.993}, "sites": [["Sc", "2a", 0, 0, 0], ["Zr", "2a", 0, 0, 0.4261], ["Zr", "2b", 0, 0.5, 0.2118], ["Ru", "2b", 0, 0.5, 0.7154]], "relaxed_in": "r²SCAN", "before_relaxation": {"source": "a calculated one from the Alexandria database", "space_group": "Imm2", "cell": {"a": 3.33, "b": 4.882, "c": 9.987}, "sites": [["Sc", "2a", 0, 0, 0], ["Zr", "2a", 0, 0, 0.4285], ["Zr", "2b", 0, 0.5, 0.2125], ["Ru", "2b", 0, 0.5, 0.716]]}}, "values": {"formation_energy_eV_per_atom": -0.343, "energy_above_hull_meV_per_atom": 37, "cohesive_energy_eV_per_atom": 5.77, "band_gap_eV": 0.0, "states_at_fermi_level_per_eV_per_atom": 0.64, "unenhanced_sommerfeld_coefficient_mJ_per_K2_per_mol_of_atoms": 1.51, "density_g_per_cm3": 6.76, "volume_Å3_per_atom": 20.18, "magnetic_order": "none", "dimensions_of_bonding": 3, "is_polar": true, "nearest_neighbours_Å": {"Zr–Ru": 2.68, "Sc–Ru": 2.72}, "neighbours": {"Sc": "2 Ru at 2.72 Å (75° apart), 8 Zr (4 at 3.04, 2 at 3.22 and 2 at 3.33 Å) and 2 Sc at 3.32 Å", "Zr1": "2 Ru at 2.68 Å (77° apart), 4 Sc at 3.04 Å and 6 Zr (2 at 3.24, 2 at 3.30 and 2 at 3.32 Å)", "Zr2": "4 Ru at 2.94 Å, 4 Sc (2 at 3.22 and 2 at 3.33 Å) and 6 Zr (2 at 3.24, 2 at 3.30 and 2 at 3.32 Å)", "Ru": "6 Zr (2 at 2.68 and 4 at 2.94 Å) and 2 Sc at 2.72 Å"}, "shortest_distances_of_other_pairs_Å": {"Ru–Ru": 3.32}, "lowest_mixture_of_other_formulas": [{"formula": "ScZr8", "space_group": "P6/mmm", "share_of_atoms": 0.411, "formation_energy_eV_per_atom": -0.02, "structure_is_by_analogy": true}, {"formula": "ScZr5Ru6", "space_group": "Cmmm", "share_of_atoms": 0.323, "formation_energy_eV_per_atom": -0.735, "structure_is_from": "Alexandria"}, {"formula": "Sc2Ru", "space_group": "I4/mmm", "share_of_atoms": 0.266, "formation_energy_eV_per_atom": -0.506, "structure_is_from": "OQMD"}], "energy_above_that_mixture_meV_per_atom": 37}, "notes_on_the_results": {"notes": ["No lower state came from starting with parallel or opposed spins."]}, "run_times": {"relaxation_and_ground_state": ["The learned potential PET-MAD, first guess at the structure, which DFT may not use (4 atoms): 15 s on 4 vCPUs (AMD EPYC).", "r²SCAN single point, 9 runs: from 6 s (4 atoms, 432 k-points, light settings) to 18 s (8 atoms, 216 k-points, spin-polarised, light settings) on 4 vCPUs (AMD EPYC), summing to 87 s.", "r²SCAN single point, 2 runs (8 atoms, 240 k-points, spin-polarised, light settings): 8 to 10 s each on 16 vCPUs (AMD EPYC).", "r²SCAN relaxation (4 atoms, 480 k-points, 6 steps): 14 s on 4 vCPUs (AMD EPYC).", "r²SCAN relaxation (4 atoms, 2,560 k-points, 6 steps): 19 s on 16 vCPUs (AMD EPYC).", "r²SCAN single point with band energies (4 atoms, 540 k-points, bands at 408 k-points): 14 s on 4 vCPUs (AMD EPYC).", "Together these used 19 vCPU-minutes."]}}